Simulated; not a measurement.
{"formula": "Fe2GaO2(BO3)", "space_group": "Pbam", "property": "effective masses", "method": {"name": "r²SCAN+U without spin–orbit coupling or phonons, as the bare bands' conductivity masses, averaged over each edge's carriers at 300 K", "program": "The DFT code and BoltzTraP2 26.3.1"}, "notes": ["A carrier's mass is the harmonic mean over directions.", "The distance to the next band is the least at one k-point, among the states within 0.1 eV of the edge.", "A density-of-states mass is that of one band with both spins which would hold as many carriers.", "The moments are held in their order, which a real crystal may have lost at 300 K. Another order, even of nearly the same energy, can halve or double a heavy mass.", "Values are capped at 50 mₑ. A heavier mass is only rough, and the interpolation's noise can make it far too light.", "These masses can depend strongly on the U, and with the same U two codes differed by a quarter in one of our tests. Real carriers in such a crystal may hop as small polarons, which are left out.", "Coordinates of k are in the reciprocal axes of the conventional cell.", "The remaining notes are on the crystal's structure and ground state.", "In our tests on oxides, the gap in r²SCAN with a U missed measured ones by 0.5 eV on average, and was about as often too wide as too narrow.", "r²SCAN+U can choose the wrong magnetic order, or give one to a crystal that really has none."], "caution": "Some of these results are doubtful; see the notes after them.", "values": {"electron_mass_mₑ": 0.44, "electron_masses_by_direction_mₑ": {"along c": 0.4, "along a": 0.46, "along b": 0.47}, "electron_density_of_states_mass_mₑ": 0.27, "effective_density_of_conduction_states_at_300_K_per_cm3": 3.6e+18, "conduction_bottom_at": "Γ", "distance_to_the_next_conduction_band_of_its_spin_eV": 0.58, "distance_to_the_conduction_bottom_of_the_other_spin_eV": 0.13, "hole_mass_mₑ": 4.4, "hole_masses_by_direction_mₑ": {"along c": 1.6, "along a": 29, "along b": "over 50"}, "hole_density_of_states_mass_mₑ": 6.6, "effective_density_of_valence_states_at_300_K_per_cm3": 4.3e+20, "valence_top_at": "zone-boundary point k = (0, 0, 0.5)", "distance_to_the_next_valence_band_of_its_spin_eV": 0.0, "distance_to_the_valence_top_of_the_other_spin_eV": 0.28}, "structure": {"cell": {"a": 9.603, "b": 12.275, "c": 3.01}, "sites": [["Fe", "2a", 0, 0, 0], ["Fe", "2d", 0, 0.5, 0.5], ["Fe", "4g", -0.0061, 0.2741, 0], ["Ga", "4h", 0.2409, 0.1165, 0.5], ["B", "4h", 0.2385, 0.8643, 0.5], ["O", "4g", 0.1105, 0.1416, 0], ["O", "4g", 0.1262, 0.5858, 0], ["O", "4h", 0.1188, 0.3633, 0.5], ["O", "4h", 0.1629, 0.9604, 0.5], ["O", "4h", 0.1681, 0.7662, 0.5]], "relaxed_in": "r²SCAN+U (U = 2.5 eV on Fe)", "starting_structure": "a calculated one from the Materials Project"}, "ground_state": {"method": "r²SCAN+U", "program": "dft", "energy_above_hull_meV_per_atom": 0, "magnetic_order": "ferrimagnetic", "kind_of_order_is_decided_in_this_method": false}, "notes_on_the_results": {"notes": ["Holes, whose edge lies at the zone-boundary point k = (0, 0, 0.5): 1.56 mₑ along c, 29.2 along a and 930 along b, with a harmonic mean of 4.43. Their density-of-states mass, that of one band with both spins which would hold as many carriers as all their valleys do, is 6.64 mₑ. Two bands of one spin meet at the edge, to within 5 meV. The other spin's edge lies about 0.28 eV lower.", "The remaining notes are on the crystal's structure and ground state.", "The lowest calculated mixture of competing phases rests on the fitted energy of Fe, with which that metal's compounds are usually off by 0.1 eV for each of its atoms, and seldom by over 0.3. Alloys and other metal-rich compounds of Fe are left out in r²SCAN+U, and one of them might lower the mixture.", "The magnetic order is undecided, since the lowest states are too close to rank with confidence.", "The gap depends on the order: in r²SCAN+U and on the same k-points, another state, with opposed spins and no net moment, has a gap that is 0.06 eV wider."], "on_the_method": {"known_error": "We have no test on magnets or on bands as narrow as its holes', whose masses depend strongly on the functional and the U, and whose real carriers often hop as small polarons."}}, "run_times": {"this_property": ["r²SCAN+U single point with band energies, 8 runs (36 atoms, 108 k-points, spin-polarised): from 26 s (bands at 1 k-point) to 1.7 min (bands at 160 k-points) on 16 vCPUs (AMD EPYC), summing to 9.3 min.", "BoltzTraP2, band interpolation and Boltzmann transport (36 atoms, 11 bands, 210 irreducible k-points): 4 s on 4 vCPUs (AMD EPYC).", "Together these used 2.5 vCPU-hours."]}}